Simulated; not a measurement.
{"formula": "Ge8Se7S", "space_group": "P-1", "property": "point defect", "of": {"defect": "Se on Ge's site", "site": ["Ge", "2i", 0.3495, 0.4641, 0.1214]}, "method": {"name": "r²SCAN+rVV10 supercell at one k-point, searched from several starting structures in PBEsol, corrected for its size, and set against HSE06's band edges, with the energies of the states that are stable or nearly so from a larger supercell of 192 atoms", "program": "VASP 6.6.1, with our DFT code for the band edges and the permittivity, and pydefect 0.10.1 for the correction", "known_error": "This sort of defect wasn't checked systematically, but donors' levels deeper than 0.1 eV were 0.4 eV from measured ones on average, and anion vacancies' 0.6 eV; formation energies were 0.5 eV off for Schottky and Frenkel pairs, nearly all in halides, and a like calculation of neutral oxygen vacancies was 0.8 eV off; those tests had no larger supercell."}, "caution": "Some of these results are doubtful; see the notes after them.", "values": {"host_band_gap_eV": 1.41, "stable_charges": [0, -2], "further_charges_may_be_stable": true, "transition_levels": [{"charges": "0/-2", "above_valence_band_eV": 0.73, "below_conduction_band_eV": 0.68}], "formation_energy_with_fermi_level_at_valence_band_top_eV": {"+2": 1.97, "+1": 1.97, "0": 1.91, "-2": 3.37}, "formation_energy_with_fermi_level_in_mid_gap_eV": 1.91, "growth_for_these_energies": {"favours_the_defect": "most", "chemical_potentials_from_elements_at_0_K_eV": {"Se": -0.48, "Ge": 0.0}, "in_equilibrium_with": ["the phases into which the crystal would decompose, in its place", "elemental Ge", "solid GeSe from Alexandria"]}}, "structure": {"cell": {"a": 8.805, "b": 8.805, "c": 11.539, "alpha": 73.81, "beta": 73.65, "gamma": 62.17}, "sites": [["Ge", "2i", 0.088, 0.2162, 0.1227], ["Ge", "2i", 0.0898, 0.4721, 0.6256], ["Ge", "2i", 0.1533, 0.0244, 0.8768], ["Ge", "2i", 0.1587, 0.7781, 0.3762], ["Ge", "2i", 0.3332, 0.7267, 0.6297], ["Ge", "2i", 0.3495, 0.4641, 0.1214], ["Ge", "2i", 0.4004, 0.2845, 0.8785], ["Ge", "2i", 0.409, 0.0274, 0.3754], ["Se", "2i", 0.0305, 0.5211, 0.1459], ["Se", "2i", 0.1023, 0.0964, 0.3512], ["Se", "2i", 0.1471, 0.1537, 0.6481], ["Se", "2i", 0.2808, 0.7701, 0.1469], ["Se", "2i", 0.358, 0.3437, 0.3496], ["Se", "2i", 0.3936, 0.4076, 0.6505], ["Se", "2i", 0.4698, 0.9778, 0.8529], ["S", "2i", 0.2156, 0.7361, 0.8467]], "relaxed_in": "r²SCAN+rVV10", "starting_structure": "an ordered model of a disordered alloy, made by putting other elements into a structure from the Materials Project or the Crystallography Open Database and relaxing it with the learned potential PET-OMat"}, "ground_state": {"method": "r²SCAN+rVV10", "program": "our DFT code", "energy_above_hull_meV_per_atom": 30, "magnetic_order": "none"}, "notes_on_the_results": {"notes": ["Charges from +2 to −2 were calculated, in a supercell of 96 atoms whose images lie 12.4 Å apart. There, at one mean-value k-point, away from Γ, VASP relaxed 69 defect structures with PBEsol, and then, with r²SCAN+rVV10, the best at each charge that the defect held. A relaxation stops, often at its first step in the second functional, once it is predicted to gain under 4 meV more in the first or 8 meV in the second, and that gain is counted. One that runs out of steps may have up to 50 meV left. The size correction (after Kumagai and Oba) uses a static permittivity of 17 to 22 by axis. Each of three sites of Ge had its own search through the charges. The numbers here are for the site Ge6, on which the defect costs least in r²SCAN+rVV10, to within 0.05 eV, at a charge of 0. Of the eight sites that Ge has, only three were calculated.", "Aligned by the mean electrostatic potential, HSE06's valence-band top lies 0.14 eV below r²SCAN+rVV10's, and its conduction-band bottom 0.20 eV above r²SCAN+rVV10's, whose gap is 1.07 eV with the supercell's settings. Unless it is said below, a deep level stays put while those edges move, so its depth changes by that edge's shift.", "With r²SCAN+rVV10, VASP also relaxed the states that are stable or nearly so in a larger supercell, of 192 atoms whose images lie 16.4 Å apart, and corrected them likewise. That changed their energies by +0.03 eV at +2, +0.02 eV at +1, +0.02 eV at 0 and +0.07 eV at −2. The results include those changes, while the structures and any other state's energy are the first cell's. Counting from the valence-band top, the first cell alone gave (0/−2) unsettled at 0.71 eV.", "The level (0/−2) is where those two charges cross, but the charge −1 may be stable between them, since the search for a trapped hole found only one that has at most a quarter of its orbital on any one atom, and whose depth this method can't give. Such a carrier can still be a small polaron that one atom shares with its neighbours. By r²SCAN or r²SCAN+rVV10, with the self-interaction taken out, most that we examined had over two thirds of their orbital on seven atoms. The charge of 0 may not be stable at all, since the state at a charge of −1 may lie lower. No positive state was found to be stable in the gap (though the crossing (+2/0) lies only 0.03 eV inside the valence band).", "At a charge of 0, it has 2 Se at 2.39 Å, where Ge had 3 Se at 2.56 Å (of which 1 Se is now 3.40 Å away), and lies 0.5 Å off the site. At a charge of −2, it has 1 Se at 2.34 Å and 2 Ge at 2.64 Å, where Ge had 3 Se at 2.56 Å (of which 3 Se are now 3.21 to 4.14 Å away), and lies 1.7 Å off the site, and one Ge atom has moved 0.9 Å off its site.", "At a charge of +2 it or the atoms near it can rearrange, but the best such structure that was found misses being stable by 0.06 eV where it comes nearest: it has 3 Se at 2.42 to 2.47 Å, where Ge had 3 Se at 2.56 Å, and lies 0.4 Å off the site.", "These energies put the crystal 30 meV per atom above its competing phases of other formulas, which is within the functional's error, so it is taken as level with them, which narrows the chemical potentials' range or fixes them.", "The levels on the other sites are only for information, and are from r²SCAN+rVV10's energies in the first supercell, counted from HSE06's valence-band top. On Ge2 it costs 0.11 eV more in mid-gap, and has (+2/0) at 0.02 eV; (0/−2) at 0.71 eV. On Ge5 it costs 0.12 eV more in mid-gap, and has (0/−2) unsettled at 0.66 eV. So a lower state on another site may have been missed.", "These further numbers aren't settled. A state at a charge of −1 isn't counted, since a carrier might trap itself more deeply. If it is counted, then by r²SCAN+rVV10's own states, at +2, +1, 0, −1 and −2, the metastable (−1/−2) lies 0.52 eV above the valence-band top. A carrier in a wide orbital is counted from its band edge there, and moves with it from r²SCAN to HSE06. The energy of a hole in a wide orbital depends on the cell. At its one k-point, the perfect crystal's highest filled level lies 0.10 eV below the valence-band top. At a charge of −1 the search for a trapped hole found one that is bound by 0.61 eV, but only 19% of it lies on its leading atom. The distortion that traps the hole costs 0.24 eV, so that its light would peak at 0.57 eV.", "The charge +1 would be stable if its energy weren't taken to move with the valence-band top from r²SCAN to HSE06. In our runs HSE06 gave about two thirds of such defects a positive charge, so any level near that band may be wrong, and +1 may be stable.", "At a charge of +1, where it isn't stable, the last carriers may be the band's own, which only so small a cell holds near the defect. Only the nearest neighbours are listed, so longer bonds may be left out. An element's sites are numbered in the order in which the structure lists them.", "The remaining notes are on the crystal's structure and ground state.", "At its size, the gap in r²SCAN+rVV10 is typically 20 to 40% too narrow, by our tests, and can be under half the real one."]}, "run_times": {"this_property": ["Our DFT code, r²SCAN single point, 2 runs (32 atoms): 56 s (18 k-points) and 95 s (60 k-points) on 4 vCPUs (Intel Xeon).", "Our DFT code, r²SCAN single point with band energies (32 atoms, 18 k-points, bands at 68 k-points): 4 s on one H100 GPU.", "Our DFT code, r²SCAN single point with band energies, 2 runs (32 atoms): 54 s (32 k-points, bands at 4 k-points) and 77 s (18 k-points, bands at 52 k-points) on 4 vCPUs (Intel Xeon 6975P-C).", "Our DFT code, HSE06 single point with band energies (32 atoms, 12 k-points, bands at 9 k-points): 14 min on 32 vCPUs (Intel Xeon).", "Our DFT code, r²SCAN DFPT Γ-point phonons, permittivity and Born charges with their ground state (32 atoms, 48 k-points, 100-point k-mesh for the density and further k-points of its own for the field's response): 9.6 min on 32 vCPUs (AMD EPYC).", "pydefect, finite-size charge corrections, 71 runs: 2 to 5 s each on 4 vCPUs, summing to 2.8 min.", "Its runs, timed or not, include those on the perfect crystal, and any on an element, but not those behind its hull of competing phases."]}}